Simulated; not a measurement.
{"formula": "NiIrTeO6", "space_group": "P-31c", "property": "relaxed structure and formation energy", "method": {"name": "r²SCAN+U (U = 2.4 eV on Ni)", "program": "The DFT code, and the DFT code for spin–orbit coupling, in r²SCAN's locally collinear form", "known_error": "On oxides and halides with a U in our tests, it missed measured formation enthalpies by 0.03 eV per atom and volumes by 1% on average. Its competing phases and elements may have used any of our builds. Put on one zero, their energies agreed within 0.13 meV per atom in nine of ten, but about one magnetic run in fifty ended in another state."}, "notes": ["A learned potential took the relaxation's first steps, and DFT finished it. No distortion of lower symmetry was looked for, except any that an order of spins or orbitals brings, so the crystal may be unstable against one.", "The values with spin–orbit coupling rest on a further run, with no atom moved and the spins started along c. All the others leave it out.", "The hull is built from a list of measured and predicted phases of these elements, in the same method. Most of those were relaxed by a learned potential and then loosely by DFT, which in a few left the potential's cell as it was.", "The energies of the metals with a U, and of O₂, F₂ and Cl₂, each have a shift that is fitted to measured formation enthalpies.", "The states at the Fermi level are averaged over about 0.1 eV.", "The formation energy is relative to Ni's fitted energy, fcc Ir, trigonal Te and O₂'s fitted energy.", "Our list of phases has no other structure of this formula, so none was compared.", "Its two gaps alone don't show whether spin–orbit coupling has inverted the bands.", "The magnetic orders were compared without spin–orbit coupling, which is strong on Ir, and can change which is lowest.", "r²SCAN+U can choose the wrong magnetic order, or give one to a crystal that really has none."], "caution": "Some of these results are doubtful; see the notes after them.", "structure": {"cell": {"a": 5.147, "c": 8.687}, "sites": [["Ni", "2b", 0, 0, 0], ["Ir", "2c", "1/3", "2/3", 0.25], ["Te", "2d", "2/3", "1/3", 0.25], ["O", "12i", 0.0052, 0.349, 0.6311]], "relaxed_in": "r²SCAN+U (U = 2.4 eV on Ni)", "before_relaxation": {"source": "a calculated one from the Alexandria database", "space_group": "P-31c", "cell": {"a": 5.218, "c": 8.816}, "sites": [["Ni", "2b", 0, 0, 0], ["Ir", "2c", "1/3", "2/3", 0.25], ["Te", "2d", "2/3", "1/3", 0.25], ["O", "12i", 0.001, 0.3479, 0.631]]}}, "values": {"formation_energy_eV_per_atom": -1.071, "energy_above_hull_meV_per_atom": 91, "band_gap_eV": 0.0, "states_at_fermi_level_per_eV_per_atom": 0.31, "unenhanced_sommerfeld_coefficient_mJ_per_K2_per_mol_of_atoms": 0.73, "density_g_per_cm3": 7.91, "volume_Å3_per_atom": 11.07, "magnetic_order": "ferrimagnetic", "kind_of_order_is_decided_in_this_method": false, "net_moment_μB_per_formula_unit": 1.0, "formation_energy_with_spin_orbit_eV_per_atom": -1.08, "band_gap_with_spin_orbit_eV": 0.1, "dimensions_of_bonding": 3, "is_polar": false, "nearest_neighbours_Å": {"Te–O": 1.96, "Ir–O": 1.99, "Ni–O": 2.12}, "neighbours": {"Ni": "6 O at 2.12 Å [NiO₆ octahedron, angles 86 to 94°]", "Ir": "6 O at 1.99 Å [IrO₆ octahedron, angles 82 to 96°]", "Te": "6 O at 1.96 Å [TeO₆ octahedron, angles 83 to 95°]", "O": "1 Te at 1.96 Å, 1 Ir at 1.99 Å and 1 Ni at 2.12 Å"}, "shortest_distances_of_other_pairs_Å": {"Ni–Ir": 3.68}, "lowest_mixture_of_other_formulas": [{"formula": "NiTeO4", "space_group": "P2_1/c", "share_of_atoms": 0.667, "formation_energy_eV_per_atom": -1.219, "structure_is_from": "the Materials Project"}, {"formula": "IrO2", "space_group": "P4_2/mnm", "share_of_atoms": 0.333, "formation_energy_eV_per_atom": -1.048, "structure_is_from": "the Materials Project"}], "energy_above_that_mixture_meV_per_atom": 91}, "notes_on_the_results": {"notes": ["Through its 6 O, Ni shares corners with 6 Ir and 6 Te. Through its 6 O, Ir shares edges with 3 Te, and corners with 6 Ni. Through its 6 O, Te shares edges with 3 Ir, and corners with 6 Ni.", "The magnetic order is undecided, since the lowest states are too close to rank with confidence.", "The Ir ions lie on a symmetry axis and, by a rough count from the net moment, may have their d level partly filled. Uniform strains that split it led to no clearly lower state, but no run started from a Jahn–Teller distortion that alternates from ion to ion. So r²SCAN+U could have missed a gap that needs such a distortion, or an order of the orbitals or charges.", "Occupations of the d shells' natural orbitals, out of 1 for each spin, with U = 2.4 eV on Ni: Ni, majority 1.00 × 3, 0.99 × 2 and minority 1.00, 0.99 × 2, 0.12 × 2.", "The electrons with a U may settle in several states, and this is the lowest that a search found in this cell.", "The crystal comes out as a metal with its U, which suits insulators: a U favours moments, and an order of charges or orbitals that would open a gap can be missed.", "That build's U acts on slightly different orbitals, and its runs started from the ground state's moments, but not from its filling of the orbitals. The run with the coupling has a gap of 0.10 eV, and the ground state has none without it, where one under 0.05 eV counts as none.", "With spin–orbit coupling, Ir's spin density can point many ways within each atom, and r²SCAN has no unique form for that. The run with it takes the locally collinear form, which follows the spin's direction at each point. The gap and Ir's spin can depend strongly on that choice, and on the code. The projected form, which is the DFT code's default and takes only the spin along one axis, tends to give narrower gaps, and the multicollinear form wider ones. None is known to be the most accurate. We haven't tested this form's energies or densities of states against another code."]}, "run_times": {"relaxation_and_ground_state": ["The learned potential PET-OMat, first guess at the structure, which DFT may not use (18 atoms): 9 s on 4 vCPUs (AMD EPYC).", "r²SCAN+U single point, 12 runs (18 atoms): from 7 s (48 k-points, spin-polarised) to 25 s (144 k-points, spin-polarised, light settings) on 4 vCPUs (AMD EPYC), summing to 3.0 min.", "r²SCAN+U single point, 15 runs (spin-polarised): from 8 s (18 atoms, 192 k-points, light settings) to 50 s (72 atoms, 48 k-points, light settings) on 16 vCPUs (AMD EPYC), summing to 5.3 min.", "r²SCAN+U search for the lowest filling of the orbitals, 2 runs (18 atoms, 18 k-points, spin-polarised, light settings): 13 s to 2.1 min each on 4 vCPUs (AMD EPYC).", "r²SCAN+U relaxation, 5 runs (18 atoms, spin-polarised): from 24 s (245 k-points, 7 steps) to 58 s (180 k-points, 9 steps) on 16 vCPUs (AMD EPYC), summing to 3.8 min.", "r²SCAN+U single point with band energies, 2 runs (18 atoms, 600 k-points, spin-polarised): 23 s (bands at 32 k-points) and 63 s (bands at 234 k-points) on 16 vCPUs (AMD EPYC).", "r²SCAN+U single point (18 atoms, 144 k-points, with the density of states on a finer mesh, spin-polarised): 2.2 min on 4 vCPUs (Intel Xeon).", "r²SCAN+U+SOC single point (18 atoms, 144 k-points, with the density of states on a finer mesh): 75 min on 4 vCPUs (Intel Xeon).", "r²SCAN+U+SOC single point with band energies (18 atoms, 144 k-points, bands at 17 k-points, with a search for the band edges over many further k-points): 9.1 min on 4 vCPUs (Intel Xeon).", "Together these used 8.9 vCPU-hours."]}}